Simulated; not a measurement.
{"formula": "SnS2", "space_group": "Fd-3m", "property": "pair of antisites", "of": {"defect": "S and Sn on each other's sites", "ends_as": "another defect, in which an exchanged atom lies far from the site that it was given", "charge": 0}, "method": {"name": "r²SCAN supercell, relaxed in a fixed cell", "program": "dft", "known_error": "It wasn't checked against measurement; in our tests larger cells changed it by up to 0.52 eV, and may change it by more where the two atoms aren't neighbours or leave their sites."}, "notes": ["Two nearby atoms of unlike elements, from among S and Sn, were exchanged in a supercell of 60 atoms that repeats every 10.4 Å, and all atoms were relaxed in the fixed cell.", "This functional tends to spread electrons that may really be localised, with a distortion and a deep level, and no starting structure was made to localise a single one.", "Only the neutral defect was calculated, though in a crystal with a gap a charged one may cost less.", "The values leave out spin–orbit coupling.", "The remaining notes are on the crystal's structure and ground state.", "The gap in r²SCAN is typically 20 to 30% too narrow, by our tests."], "structure": {"origin_choice": 2, "cell": {"a": 10.44}, "sites": [["Sn", "16c", 0, 0, 0], ["S", "32e", 0.2469, 0.2469, 0.2469]], "relaxed_in": "r²SCAN", "starting_structure": "a calculated one from the Materials Project"}, "values": {"energy_to_exchange_two_nearby_atoms_eV": 4.13}, "ground_state": {"method": "r²SCAN", "program": "dft", "energy_above_hull_meV_per_atom": 0, "magnetic_order": "none"}, "notes_on_the_results": {"notes": ["The pair is S–Sn (2.58 Å), whose exchange takes 4.13 eV.", "The exchanged Sn ends 1.6 Å from the site that it was given, so the energy is that of what the swap turns into, and not of a plain pair of antisites. The distances that shorten by 0.4 Å or more, to under 3.6 Å, are 2 S–S from 2.58 to 2.10 Å and 3 S–Sn from 3.78 to 2.62 Å. In all, 1 S and 1 Sn move by 0.6 to 1.6 Å.", "The crystal's gap in r²SCAN is 1.53 eV, and the swap leaves 2.0 electrons in it, about 0.6 eV above the valence band, and 2.0 electrons in the conduction band or near it. Further filled levels lie up to about 0.2 eV above the valence band. Electrons or holes crowd the band of so small a cell, and an estimate of that, 0.26 eV, has been taken off the energy. Even so, the swap's energy can lie 0.5 eV from a lone one's.", "The final run's finer k-points raised the swap's energy by 0.16 eV, which is included. A learned potential (PET-OMat) gave DFT its first guess, and found no other low minimum by pushing the atoms around this pair, leaving aside any in which it goes back. The relaxation kept any symmetry that the pair has, which may be all that stops its atoms from going back."]}, "run_times": {"this_property": ["The learned potential PET-OMat, relaxations of a supercell with an antisite pair (60 atoms, 1 defect position): 49 s on 16 vCPUs (AMD EPYC).", "r²SCAN relaxation in a fixed cell, 2 runs (60 atoms, 4 k-points): 23 s (6 steps) and 23 s (5 steps) on 16 vCPUs (Intel Xeon).", "r²SCAN single point, 3 runs (60 atoms): from 13 s (4 k-points, spin-polarised) to 34 s (3×3×3 k-mesh) on 16 vCPUs, summing to 74 s.", "r²SCAN single point, 2 runs (12 atoms): 10 s (20 k-points) and 20 s (135 k-points) on 4 vCPUs (Intel Xeon).", "Together these used 47 vCPU-minutes.", "Its runs, timed or not, include those on the perfect crystal."]}}